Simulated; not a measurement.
{"formula": "Ba3IrO7", "space_group": "P4/mbm", "property": "dielectric response", "method": {"name": "PBEsol+U (U = 2.5 eV on Ir) perturbation theory, at 0 K", "program": "dft", "known_error": "In our tests of PBEsol on magnetic insulators, nearly all with a U, the electronic permittivity was typically 17% above the measured one (17 crystals, whose mean errors ran from 5 to 40%), and the static one typically 15% off, mostly too high, and at worst by about 43% (19, many measured at room temperature), but no tested crystal had a moment on a 4d or 5d metal."}, "notes": ["HSE06, or a U, can also open a gap in a crystal that is really a metal, and an insulator's response then doesn't apply to it.", "The remaining notes are on the crystal's structure and ground state.", "Without a U, r²SCAN can turn an insulating oxide or halide with moments into a metal.", "The magnetic orders were compared without spin–orbit coupling, which is strong on Ir, and can change which is lowest.", "r²SCAN can give a metal moments that are too large, or that the real one lacks, and can choose the wrong order."], "caution": "Some of these results are doubtful; see the notes after them.", "structure": {"cell": {"a": 7.833, "c": 5.663}, "sites": [["Ba", "2a", 0, 0, 0], ["Ba", "4h", 0.1833, 0.6833, 0.5], ["Ir", "2d", 0, 0.5, 0], ["O", "2b", 0, 0, 0.5], ["O", "4g", 0.1701, 0.6701, 0], ["O", "8k", 0.3829, 0.8829, 0.2364]], "relaxed_in": "r²SCAN", "starting_structure": "a calculated one from the Alexandria database"}, "values": {"static_permittivity": null, "electronic_permittivity": null, "ionic_permittivity": null, "refractive_index": null, "principal_refractive_indices": null, "birefringence": null, "reflectance_below_the_gap": null, "electronic_polarisability_Å3_per_formula_unit": null, "static_permittivity_tensor": null, "electronic_permittivity_tensor": null, "born_charges_e": null, "infrared_active_frequencies_cm-1": null, "permittivity_that_each_adds": null, "other_optical_frequencies_cm-1": null, "highest_polar_longitudinal_frequency_cm-1": null}, "ground_state": {"method": "r²SCAN", "program": "dft", "energy_above_hull_meV_per_atom": 112, "magnetic_order": "ferromagnetic", "kind_of_order_is_decided_in_this_method": false}, "notes_on_the_results": {"notes": ["No permittivity is given. In r²SCAN the gap is under 0.3 eV, so the crystal was relaxed again in PBEsol+U, with a U of 2.5 eV on Ir. These results are for that crystal, and the structure that is given is the one from which it began. The new cell is 3.1% smaller. In PBEsol+U the crystal has no gap, so it screens a steady field completely.", "The crystal has no gap in r²SCAN, and a separate run found one of 0.26 eV in HSE06. That gap is without spin–orbit coupling, which could narrow or close it.", "The remaining notes are on the crystal's structure and ground state.", "The magnetic order is undecided, since the lowest states are too close to rank with confidence."]}, "run_times": {"this_property": ["PBEsol+U single point, 8 runs (22 atoms, spin-polarised): from 13 s (16 k-points, light settings) to 21 s (24 k-points) on 4 vCPUs (AMD EPYC), summing to 2.3 min.", "PBEsol+U single point (22 atoms, 300 k-points, spin-polarised): 25 s on 16 vCPUs (AMD EPYC).", "PBEsol+U search for the lowest filling of the orbitals, 2 runs (22 atoms, 8 k-points, spin-polarised, light settings): 13 to 41 s each on 4 vCPUs (AMD EPYC).", "PBEsol+U relaxation (22 atoms, 175 k-points, spin-polarised, 6 steps): 28 s on 16 vCPUs (AMD EPYC).", "PBEsol+U single point with band energies, 2 runs (22 atoms, 300 k-points, spin-polarised): 34 s (bands at 17 k-points) and 35 s (bands at 74 k-points) on 16 vCPUs (AMD EPYC).", "Together these used 45 vCPU-minutes."]}}